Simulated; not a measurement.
{"formula": "SrTiO3", "space_group": "P4mm", "property": "point defect", "of": {"defect": "Ti vacancy"}, "method": {"name": "HSE06 supercell at one k-point, with the atoms held where r²SCAN left them after a search in PBEsol, and corrected for its size", "program": "VASP 6.6.1, with our DFT code for the band gap and the permittivities, and pydefect 0.10.1 for the correction", "known_error": "This sort of defect wasn't checked systematically, but donors' levels deeper than 0.1 eV were 0.3 eV from measured ones on average, and anion vacancies' 0.5 eV."}, "notes": ["Charges from +2 to −4 were calculated, in a supercell of 60 atoms whose images lie 9.6 Å apart. There, at one mean-value k-point, away from Γ, VASP relaxed 47 defect structures with PBEsol, and then, with r²SCAN, the best at each charge that the defect held. A relaxation stops, often at its first step in the second functional, once it is predicted to gain under 4 meV more in the first or 8 meV in the second, and that gain is counted. One that runs out of steps may have up to 50 meV left. The size correction (after Kumagai and Oba) uses a static permittivity taken as 109 to over 200 by axis. In our DFT code's perturbation theory with r²SCAN a polar vibration is imaginary, at 51i cm⁻¹, so the crystal has no static permittivity of its own, and that vibration is taken as real and very soft.", "At a charge of −2 or above, the vacancy's holes can bond the anions around it in many ways. So further starting structures brought those anions together, or moved one towards the empty site. The most promising new structures, if any, were also relaxed in r²SCAN, and count where it finds them clearly lower. A still lower one isn't ruled out.", "Only the nearest neighbours are listed, so longer bonds may be left out.", "In such a compound of Ti, HSE06's gap may be too wide as well as too narrow, and the levels' depths err with it.", "The remaining notes are on the crystal's structure and ground state.", "The gap in r²SCAN is typically 20 to 30% too narrow, by our tests."], "caution": "Some of these results are doubtful; see the notes after them.", "values": {"host_band_gap_eV": 3.36, "stable_charges": [2, 0, -4], "further_charges_may_be_stable": true, "transition_levels": [{"charges": "+2/0", "above_valence_band_eV": 1.03, "below_conduction_band_eV": 2.33}, {"charges": "0/-4", "above_valence_band_eV": 1.11, "below_conduction_band_eV": 2.24}]}, "structure": {"cell": {"a": 3.904, "c": 3.922}, "sites": [["Sr", "1a", 0, 0, 0], ["Ti", "1b", 0.5, 0.5, 0.4965], ["O", "1b", 0.5, 0.5, 0.0161], ["O", "2c", 0.5, 0, 0.516]], "relaxed_in": "r²SCAN", "starting_structure": "a calculated one from the Open Quantum Materials Database"}, "ground_state": {"method": "r²SCAN", "program": "our DFT code", "energy_above_hull_meV_per_atom": 0, "magnetic_order": "none"}, "notes_on_the_results": {"notes": ["By its imaginary polar vibration the perfect crystal would distort at 0 K, and these numbers are for the undistorted form.", "VASP then ran HSE06 on seven of the defect's structures and on the perfect cell, with the atoms held. Those are the states that were stable in r²SCAN or might become so, and the hybrid hasn't tested any other charge. The valence-band top is the perfect cell's highest level, moved by r²SCAN's step from its k-point to the true top, and the gap of 3.4 eV is HSE06's by our DFT code.", "As the Fermi level rises through the gap, the defect's charge goes from +2 to 0, then −4. (+2/0) lies 1.03 eV above the valence-band top and 2.33 eV below the conduction-band bottom. It takes more than one electron at once, but there the charge +1 lies 0.05 eV higher, so near that a negative U isn't shown. (0/−4) lies 1.11 eV above the valence-band top and 2.24 eV below the conduction-band bottom. It takes more than one electron at once (negative U), and there the charge −1 lies 0.25 eV higher, −2 lies 0.80 eV higher and −3 lies 0.62 eV higher.", "Counting from the valence-band top, the study from r²SCAN's energies, in the same gap, has (+2/+1) at 0.83 eV; (+1/−4) at 1.01 eV.", "At a charge of −4, its 6 nearest O (at first 1.88 to 2.04 Å away) move about 0.2 Å outwards. At a charge of 0, one O atom nearby moves 1.6 Å, and then has 2 O at 1.46 Å. At a charge of +2, one O atom nearby moves 1.9 Å, into the empty site, and then has 2 O at 1.40 to 1.54 Å, while one other O atom moves 1.4 Å, and 4 atoms have between them formed 3 O–O bonds of 1.40 to 1.54 Å.", "At a charge of −1, HSE06 leaves a force of 1.6 eV/Å, net of any in the perfect cell, on an atom of a localised state that misses being stable by 0.25 eV, so that state might gain up to some tenths of an eV by relaxing."]}, "run_times": {"this_property": ["Our DFT code, r²SCAN single point, 2 runs (5 atoms): 5 s (128 k-points) and 13 s (588 k-points) on 4 vCPUs.", "Our DFT code, HSE06 single point with band energies (5 atoms, 128 k-points, bands at 2 k-points): 11 s on 16 vCPUs (AMD EPYC).", "Our DFT code, r²SCAN single point with band energies (5 atoms, 384 k-points, bands at 4 k-points): 6 s on 4 vCPUs (AMD EPYC).", "Our DFT code, r²SCAN DFPT Γ-point phonons, permittivity and Born charges with their ground state (5 atoms, 250 k-points, further k-points of its own for the field's response): 21 s on 4 vCPUs (AMD EPYC).", "pydefect, finite-size charge corrections, 49 runs: 2 to 4 s each on 4 vCPUs, summing to 1.9 min.", "Its runs, timed or not, include those on the perfect crystal, and the semilocal search for the defect's structures."]}}